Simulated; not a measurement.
{"formula": "Tb2Re3Si5", "space_group": "P4/mnc", "property": "electric field gradients and quadrupole couplings", "method": {"name": "r²SCAN", "program": "our DFT code", "known_error": "In our tests on 74 crystals, 83 quadrupole couplings of various elements lay typically 10% from the measured ones, and within 25% four times in five, though small ones can be far off."}, "notes": ["The gradients are for atoms at rest. Vzz is the tensor's principal value of largest size. A coupling is the size of eQVzz/h, for the isotope's tabulated quadrupole moment Q (Stone, IAEA, INDC(NDS)-0833, 2021). A site's number counts its element's sites in the structure's order. The gradients are calculated with harder PAW data than usual, which can change the gradients at elements other than Re by about a tenth.", "Spin–orbit coupling is left out, which can move the gradients at and beside Re. In our tests it moved some heavy elements' by next to nothing, and Bi's in Bi₂Se₃ by over half.", "In our tests on five metals of lanthanides with 4f in the core, each relaxed in both codes, our DFT code's and VASP's gradients at atoms other than the lanthanide and Pt differed by up to a quarter, and small ones and their asymmetries by more.", "Any hyperfine field from the 4f moments of Tb is left out.", "The remaining notes are on the crystal's structure and ground state.", "Tb is calculated as trivalent, with its 4f electrons held in the core, so their moment and levels are left out. Its PAW file is pslibrary's, regenerated with an added f projector that was set by agreement with VASP.", "The ground state's values with spin–orbit coupling are our DFT code's without it, plus the changes that VASP finds in r²SCAN, since our DFT code can't add it with our PAW files that hold 4f electrons in the core."], "caution": "Some of these results are doubtful; see the notes after them.", "structure": {"cell": {"a": 10.951, "c": 5.527}, "sites": [["Tb", "8h", 0.0781, 0.2376, 0], ["Re", "4d", 0, 0.5, 0.25], ["Re", "8h", 0.3525, 0.6244, 0], ["Si", "4e", 0, 0, 0.249], ["Si", "8g", 0.172, 0.672, 0.25], ["Si", "8h", 0.1856, 0.4741, 0]], "relaxed_in": "r²SCAN", "starting_structure": "a calculated one from the Materials Project"}, "values": {"sites": {"Tb": {"Vzz_1e21_V_per_m2": null}, "Re1": {"Vzz_1e21_V_per_m2": -6.19, "asymmetry": 0.16, "Vzz_axis": "along c (towards a neighbouring Re)", "isotope": "187Re", "quadrupole_coupling_size_MHz": 291, "highest_NQR_line_MHz": 86.7}, "Re2": {"Vzz_1e21_V_per_m2": -14.0, "asymmetry": 0.71, "Vzz_axis": "at right angles to c (towards a neighbouring Si)", "isotope": "187Re", "quadrupole_coupling_size_MHz": 655, "highest_NQR_line_MHz": 182}, "Si1": {"Vzz_1e21_V_per_m2": 3.89, "asymmetry": 0.0}, "Si2": {"Vzz_1e21_V_per_m2": 5.68, "asymmetry": 0.5}, "Si3": {"Vzz_1e21_V_per_m2": -4.31, "asymmetry": 0.2}}}, "ground_state": {"method": "r²SCAN", "program": "our DFT code", "energy_above_hull_meV_per_atom": 0, "magnetic_order_without_4f_moments": "none"}, "notes_on_the_results": {"notes": ["In 10²¹ V/m², Vzz comes out as +13.2 (asymmetry 0.22) at Tb. That isn't given as a value, since the 4f electrons are frozen as a round shell, which leaves out their own gradient.", "By Löwdin's projections, Re1's d orbitals hold 6.20 electrons, and dxy + dx²−y² − (dxz + dyz)/2 − dz² is +0.23, with z along the axis of Vzz; Re2's d orbitals hold 6.32 electrons, and dxy + dx²−y² − (dxz + dyz)/2 − dz² is −0.08, with z along the axis of Vzz. These counts move charge from anions to cations, so they compare only between sites with like neighbours, and to about 0.03 electron. A positive imbalance makes Vzz more positive, but uneven p orbitals, which aren't counted, often outweigh it.", "At Si1, Si2 and Si3, a coarser mesh of k-points may change the gradient by up to a quarter, or by 0.04 × 10²¹ V/m² where it is small."]}, "run_times": {"this_property": ["Our DFT code, r²SCAN single point with electric field gradients, 2 runs (40 atoms, 800 eV cutoff): 54 s (80 k-points) and 84 s (160 k-points) on 16 vCPUs (AMD EPYC).", "Our DFT code, r²SCAN single point (40 atoms, 160 k-points): 53 s on 16 vCPUs (AMD EPYC).", "Together these used 51 vCPU-minutes."]}}